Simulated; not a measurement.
{"formula": "CaAg4In6", "space_group": "I-42m", "property": "orbital make-up of the electronic states", "method": {"name": "r²SCAN, with Löwdin's projections of the states", "program": "our DFT code", "known_error": "In our tests on 61 crystals, our DFT code and VASP agreed within 0.05 eV on a centre and 1 point on a share nine times in ten, but another choice of orbitals often changes a share by 10 to 60% of itself, and typically moves a centre by 0.1 eV, or by 0.3 for an early metal's d and 0.7 for a metal's p."}, "notes": ["Our DFT code projects the states on free atoms' orbitals, made orthogonal by Löwdin's method, and our own script averages over energy, so counts and shares are approximate.", "A shell's centre is the mean energy of the middle 80% of its filled states, over all its element's atoms, and its marks are the means around their 10% and 90% points. Its count includes its share of the bonds, so a formally empty shell has one too.", "Energies are from the Fermi level, and states are counted down to −12 eV, or −17 for In 5s and In 5p. A shell may have gaps between its marks, so its centre is a mean and needn't be a level. Weight in a distant band can pull a mark far out, and the centre too.", "Densities of states are of both spins, and are converged to about 5%, except beside narrow peaks and in dips. Those at the Fermi level are averaged over about 0.1 eV, so beside a steep edge they take in its tail.", "The rest of the states lies in shells that aren't named, such as most elements' outer s, or in no orbital, as between the atoms. Most metals' empty p shells aren't projected on, so their neighbours' counts and shares take in part of that weight.", "The empty d shell of Ca is projected on for the shares, and not for the counts.", "The d shell of Ca is wide enough to take in part of the neighbours' states, so its weight at the Fermi level can be too high.", "These states are calculated without spin–orbit coupling, which would split In 5p."], "structure": {"cell": {"a": 7.191, "c": 10.266}, "sites": [["Ca", "2a", 0, 0, 0], ["Ag", "8i", 0.1752, 0.1752, 0.4272], ["In", "4c", 0, 0.5, 0], ["In", "8i", 0.1802, 0.1802, 0.7084]], "relaxed_in": "r²SCAN", "starting_structure": "a calculated one from the Alexandria database"}, "values": {"filled_shells": {"Ag 4d": {"electrons_per_atom": 9.7, "centre_eV": -5.75, "lower_mark_eV": -6.7, "upper_mark_eV": -4.8}, "In 5s": {"electrons_per_atom": 1.4, "centre_eV": -5.51, "lower_mark_eV": -8.1, "upper_mark_eV": -1.7}, "In 5p": {"electrons_per_atom": 2.2, "centre_eV": -2.94, "lower_mark_eV": -6.9, "upper_mark_eV": -0.6}}, "states_at_the_fermi_level_per_eV_per_atom": 0.35, "mean_states_per_eV_per_atom_in_ranges_from_the_fermi_level": {"−1.5 to 0 eV": 0.37, "−0.3 to 0 eV": 0.35, "0 to 0.3 eV": 0.36, "0 to 1.5 eV": 0.41}, "shares_at_the_fermi_level_percent": {"In 5p": 58, "In 5s": 18, "Ca 3d": 10, "Ag 4d": 7, "the rest": 7}, "states_at_the_fermi_level_per_eV_per_atom_of_its_element": {"Ca 3d": 0.38, "Ag 4d": 0.066, "In 5s": 0.12, "In 5p": 0.37}}, "ground_state": {"method": "r²SCAN", "program": "our DFT code", "energy_above_hull_meV_per_atom": 98, "magnetic_order": "none"}, "notes_on_the_results": {"notes": ["Within 1.5 eV of the Fermi level the density of states, per eV and atom and averaged over about 0.1 eV, is highest (0.52) at −1.00 eV. It stays above half of that from −2.43 to −0.68 eV, which reaches beyond those 1.5 eV. Within 1.5 eV of the Fermi level it is lowest (0.23) at −0.60 eV."]}, "run_times": {"this_property": ["Our DFT code, r²SCAN single point with density of states, 2 runs (11 atoms, 7×7×7 k-mesh, 13×13×13 k-mesh for the density of states): 1.7 to 1.9 min each on 16 vCPUs (Intel Xeon).", "Of these, the runs added for the analysis of the shells (methods run: r²SCAN) used 27 vCPU-minutes.", "Of these, the runs added for the analysis of the Fermi level (methods run: r²SCAN) used 31 vCPU-minutes.", "A calculation may also rest on runs that weren't added for it."]}}